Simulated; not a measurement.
{"formula": "ZrPd6Sn", "space_group": "P4/mmm", "property": "orbital make-up of the electronic states", "method": {"name": "r²SCAN, with Löwdin's projections of the states", "program": "our DFT code", "known_error": "In our tests on 61 crystals, our DFT code and VASP agreed within 0.05 eV on a centre and 1 point on a share nine times in ten, but another choice of orbitals often changes a share by 10 to 60% of itself, and typically moves a centre by 0.1 eV, or by 0.3 for an early metal's d and 0.7 for a metal's p."}, "notes": ["Our DFT code projects the states on free atoms' orbitals, made orthogonal by Löwdin's method, and our own script averages over energy, so counts and shares are approximate.", "A shell's centre is the mean energy of the middle 80% of its filled states, over all its element's atoms, and its marks are the means around their 10% and 90% points. Its count includes its share of the bonds, so a formally empty shell has one too.", "Energies are from the Fermi level, and states are counted down to −12 eV, or −17 for Zr 4d, Sn 5s and Sn 5p. A shell may have gaps between its marks, so its centre is a mean and needn't be a level. Weight in a distant band can pull a mark far out, and the centre too.", "Densities of states are of both spins, and are converged to about 5%, except beside narrow peaks and in dips. Those at the Fermi level are averaged over about 0.1 eV, so beside a steep edge they take in its tail.", "The rest of the states lies in shells that aren't named, such as most elements' outer s, or in no orbital, as between the atoms. Most metals' empty p shells aren't projected on, so their neighbours' counts and shares take in part of that weight.", "These states are calculated without spin–orbit coupling, which would split Sn 5p."], "structure": {"cell": {"a": 4.006, "c": 7.98}, "sites": [["Zr", "1a", 0, 0, 0], ["Pd", "1c", 0.5, 0.5, 0], ["Pd", "1d", 0.5, 0.5, 0.5], ["Pd", "4i", 0, 0.5, 0.247], ["Sn", "1b", 0, 0, 0.5]], "relaxed_in": "r²SCAN", "starting_structure": "a calculated one from the Alexandria database"}, "values": {"filled_shells": {"Zr 4d": {"electrons_per_atom": 2.7, "centre_eV": -3.37, "lower_mark_eV": -5.3, "upper_mark_eV": -1.1}, "Pd 4d": {"electrons_per_atom": 9.3, "centre_eV": -3.24, "lower_mark_eV": -5.0, "upper_mark_eV": -1.4}, "Sn 5s": {"electrons_per_atom": 1.4, "centre_eV": -7.83, "lower_mark_eV": -9.8, "upper_mark_eV": -1.5}, "Sn 5p": {"electrons_per_atom": 2.5, "centre_eV": -4.44, "lower_mark_eV": -6.1, "upper_mark_eV": -1.1}}, "states_at_the_fermi_level_per_eV_per_atom": 0.21, "mean_states_per_eV_per_atom_in_ranges_from_the_fermi_level": {"−1.5 to 0 eV": 0.62, "−0.3 to 0 eV": 0.21, "0 to 0.3 eV": 0.21, "0 to 1.5 eV": 0.49}, "shares_at_the_fermi_level_percent": {"Pd 4d": 36, "Sn 5p": 24, "Zr 4d": 14, "Sn 5s": 2, "the rest": 25}, "states_at_the_fermi_level_per_eV_per_atom_of_its_element": {"Zr 4d": 0.23, "Pd 4d": 0.098, "Sn 5s": 0.025, "Sn 5p": 0.39}}, "ground_state": {"method": "r²SCAN", "program": "our DFT code", "energy_above_hull_meV_per_atom": 0, "magnetic_order": "none"}, "notes_on_the_results": {"notes": ["Within 1.5 eV of the Fermi level the density of states, per eV and atom and averaged over about 0.1 eV, is highest (1.09) at the lower end of that range. Within 1.5 eV of the Fermi level it is lowest (0.20) at −0.35 eV."]}, "run_times": {"this_property": ["Our DFT code, r²SCAN single point with density of states (8 atoms, 405 k-points, 2,304-point k-mesh for the density of states): 15 s on 16 vCPUs (AMD EPYC)."]}}